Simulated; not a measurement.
{"molecule": "Ir(EtCp)(CO)", "what": "How carbonyl(ethylcyclopentadienyl)iridium ionises, takes up an electron and breaks into ions, in the gas", "formula": "C8H9IrO", "ligands": {"EtCp": "ethylcyclopentadienyl", "CO": "carbonyl"}, "about": "Each species is calculated as one molecule in vacuum, in its lowest form found. Molecules are chosen to fill series, and some have never been made.", "series": ["The ions of M(EtCp)(CO), in the gas", "The ions of Ir(CO)X, in the gas", "The ions of Ir(EtCp)L (L neutral), in the gas", "The ions of Ir(EtCp)(CO)ₙ, in the gas", "Ions by the loss of EtCp from M(EtCp)(CO), in the gas", "Ions by the loss of X from Ir(CO)X, in the gas", "Ions by the loss of EtCp from Ir(EtCp)L (L neutral), in the gas", "Ions by the loss of EtCp from Ir(EtCp)(CO)ₙ, in the gas", "Ions by the loss of CO from M(EtCp)(CO), in the gas", "Ions by the loss of CO from Ir(CO)X, in the gas", "Ions by the loss of L from Ir(EtCp)L (L neutral), in the gas"], "method": {"program": "PySCF 2.15.1, with density fitting. Our own code converges most of its orbitals, by direct minimisation, moves the atoms, and does some of its sums in a faster order.", "structures": "Relaxed in ωB97X-D3(BJ) and def2-TZVP (def2-SVP on C and H past 12 atoms), with core potentials beyond Kr, and with diffuse s and p functions for an anion. Differences of its forces gave the harmonic vibrations. Hirshfeld's charges and spins rest on spherical, spin-restricted Hartree–Fock atoms in their ground configurations, with fractional fillings.", "search": "A neutral's shapes, conformers and spins were searched with the learned potential OrbMol-v2, and then with DFT. Each ion was relaxed in its likely spins, first in def2-SVP, from the neutral's structure, from forms that the potential proposed and, with up to 8 atoms, from stretched and bent ones. It's the lowest form that any start reached, even if its bonds changed. Other isomers weren't searched for, and may lie lower.", "energies": "Differences of single points on those structures, with all electrons and scalar relativity (X2C), in x2c-TZVPPall with diffuse s, p and d functions (on H, x2c-TZVPall with a diffuse s). Each electronic state is the lowest found in ωB97X-D3(BJ), and the other methods start from it. Open shells are unrestricted, and so is a singlet where that was found to lower it. The main method is ωB97M-V, whose VV10 term is added after convergence, and B2GP-PLYP is a double hybrid. Each species has the spin that is lowest in ωB97M-V, unless all three other functionals put another lower. PBE0, and r²SCAN more so, tend to spread a hole or an extra electron too widely, which makes such ions too stable. An anion counts only if it holds its electron, in ωB97M-V and at its own structure, since the energy of one that doesn't depends on the basis.", "shared_terms": "Every method's value includes the same spin–orbit shift, from two-component X2C with Boettger's screening, in a split-valence basis, with 30% exact and 70% non-collinear Slater exchange, whose spin part is scaled where a transition metal's spin would otherwise change. In tests that scaling itself lowered a state by up to 0.14 eV (2% of an ionisation energy), and which states had it isn't recorded. The shift can also miss much of a degenerate level's lowering, which matters most in small radicals of heavy metals. Adiabatic values and thresholds are for 0 K, with the same unscaled zero-point energies. Vertical ones have none. An affinity is positive where the anion lies below the neutral.", "neutrals_whose_search_was_refined_in_PBE0-D3(BJ)_in_dft": ["Ir(EtCp)(CO)", "EtCp", "Ir(EtCp)", "CO"]}, "checks_against_measurements": ["On 24 measured vertical ionisation energies of transition metals' compounds (d⁰ and d¹⁰ halides and oxides, metallocenes and two carbonyls), ωB97M-V is off by a mean of 0.22 eV (2.3%), which passes the limit of 5% that was set beforehand, as do its trends. It had no case like this one, so this counts as unchecked.", "On 23 measured adiabatic ionisation energies of transition metals' compounds (small oxides, carbonyls, Cp compounds and three monofluorides), ωB97M-V is off by a mean of 0.22 eV (2.9%), which passes the limit of 5% that was set beforehand, as do its trends. It had no case like this one, so this counts as unchecked.", "On 36 measured adiabatic electron affinities of transition metals' compounds (mostly oxides and carbonyls, with only two halides), ωB97M-V is off by a mean of 0.20 eV (9.8%), which passes the limit of 12% that was set beforehand, as do its trends. It had no case like this one, so this counts as unchecked.", "On 14 measured vertical detachment energies (two thirds of them of metal halides' closed-shell anions), ωB97M-V is off by a mean of 0.13 eV (2.7%), but that is too few to judge. It gave no value for 1 more. Its mean signed error is -2.0%, and its largest is 0.22 eV. Its differences between related molecules are 17% off, and 5 of the 5 that are clearly not zero have the right sign. The other methods' mean errors are PBE0-D3(BJ) 11.1% on 14, r²SCAN-D4 15.0% on 14, B2GP-PLYP-D3(BJ) 5.4% on 14, CCSD(T) 1.2% on 14.", "On 16 measured thresholds of dissociative ionisation (of halomethanes, three hydrides and three carbonyls), ωB97M-V is off by a mean of 0.25 eV (2.1%), which passes the limit of 3% that was set beforehand, as do its trends. It had no case like this one, so this counts as unchecked.", "Vertical affinities and the other thresholds have no check of their own."], "check_of_the_search": "120 of these molecules, of up to 25 atoms, were drawn at random and calculated again from other starts, with twice the search. Of 63 main-group ones, 59 kept their ionisation energies and adiabatic affinity within 0.05 eV (about 0.5% of an ionisation energy), and in 1 a value changed by over 0.2 eV or only one search found the ion. Of 57 with a transition metal, 54 kept their ionisation energies and adiabatic affinity within 0.05 eV (about 0.5% of an ionisation energy), and in none a value changed by over 0.2 eV or only one search found the ion.", "check_in_a_second_code": "Psi4 1.11 repeated ωB97M-V's single points for 56 small molecules drawn at random, from its own first guess and with no search for the electronic state. Of 99 adiabatic ionisation energies and affinities, 88 agree within 0.02 eV (about 0.2% of an ionisation energy, or 1% of an affinity), and 9 differ by over 0.1 eV. In 8 of those Psi4's total energies are the higher, as they would be if it stopped in a higher state. The median difference is 0.3 meV. ", "doubts": ["Some of these results are doubtful; see the notes after them."], "ionisation": {"vertical_ionisation_energy": {"eV": {"ωB97M-V": 6.93, "PBE0-D3(BJ)": 6.96, "r²SCAN-D4": 7.05, "B2GP-PLYP-D3(BJ)": 6.91}, "agreement": "They agree on its sign, and span 0.14 eV (2% of ωB97M-V's).", "of_which_eV": {"spin–orbit": -0.07}}, "adiabatic_ionisation_energy": {"eV": {"ωB97M-V": 6.65, "PBE0-D3(BJ)": 6.69, "r²SCAN-D4": 6.82, "B2GP-PLYP-D3(BJ)": 6.65}, "agreement": "They agree on its sign, and span 0.17 eV (3% of ωB97M-V's).", "of_which_eV": {"zero-point": 0.01, "spin–orbit": 0.0}}, "the_ion's_relaxation_from_the_neutral's_structure_in_ωB97M-V_eV": -0.37, "the_orbital_that_is_emptied_in_ωB97M-V": {"percent_on": {"C 2p": 34, "Ir 5d": 32, "Ir 6s": 26, "beyond the free atoms' filled and partly filled shells": 4}, "rms_radius_Å": 1.9, "without_that_electron_it_is_a": "doublet"}}, "attachment": {"vertical_electron_affinity": {"eV": {"ωB97M-V": 1.24, "PBE0-D3(BJ)": 1.23, "r²SCAN-D4": 1.24, "B2GP-PLYP-D3(BJ)": 1.48}, "agreement": "They agree on its sign, and span 0.25 eV (20% of ωB97M-V's).", "of_which_eV": {"spin–orbit": 0.0}}, "adiabatic_electron_affinity": {"eV": {"ωB97M-V": 1.52, "PBE0-D3(BJ)": 1.54, "r²SCAN-D4": 1.59, "B2GP-PLYP-D3(BJ)": 1.79}, "agreement": "They agree on its sign, and span 0.27 eV (18% of ωB97M-V's).", "of_which_eV": {"zero-point": 0.06, "spin–orbit": -0.03}}, "anion's_vertical_detachment_energy": {"eV": {"ωB97M-V": 1.75, "PBE0-D3(BJ)": 1.72, "r²SCAN-D4": 1.72, "B2GP-PLYP-D3(BJ)": 1.97}, "agreement": "They agree on its sign, and span 0.25 eV (14% of ωB97M-V's).", "of_which_eV": {"spin–orbit": -0.05}}, "the_ion's_relaxation_from_the_neutral's_structure_in_ωB97M-V_eV": -0.25, "the_extra_electron's_orbital_in_the_relaxed_anion_in_ωB97M-V": {"percent_on": {"Ir 5d": 52, "C 2p": 38, "O 2p": 8}, "rms_radius_Å": 1.9, "without_that_electron_it_is_a": "triplet"}}, "breaking": {"a_threshold_is": "The least energy that an electron has to bring, for two parts at rest in their lowest forms. An ion can appear later than that, since no barrier or rate of breaking is calculated, and attachment happens only at the molecule's resonances, which aren't calculated either. A negative threshold means that the step gives out energy. To break a bond into neutrals or an ion pair, an electron usually has to excite the molecule first, which can take several eV more than the energy given. Only the breaks that are listed were calculated, and another, such as one within a ligand or the loss of H2 or HX, may need less.", "breaks": [{"parts": [{"species": "Ir(CO)", "name": "carbonyliridium", "spins": {"Ir(CO)": "doublet", "Ir(CO)⁺": "triplet", "Ir(CO)⁻": "singlet"}, "in_ωB97M-V_eV": {"adiabatic ionisation energy": 8.41, "adiabatic electron affinity": 0.89}}, {"species": "EtCp", "name": "ethylcyclopentadienyl radical", "spins": {"EtCp": "doublet", "EtCp⁺": "triplet", "EtCp⁻": "singlet"}, "in_ωB97M-V_eV": {"adiabatic ionisation energy": 7.92, "adiabatic electron affinity": 1.67}}], "thresholds": [{"bond dissociation energy at 0 K": "Ir(EtCp)(CO) → Ir(CO) + EtCp", "eV": {"ωB97M-V": 3.21, "PBE0-D3(BJ)": 3.24, "r²SCAN-D4": 3.24, "B2GP-PLYP-D3(BJ)": 3.32}, "agreement": "They agree on its sign, and span 0.11 eV (3% of ωB97M-V's).", "of_which_eV": {"zero-point": -0.12, "spin–orbit": -0.15}}, {"dissociative ionisation": "e⁻ + Ir(EtCp)(CO) → Ir(CO)⁺ + EtCp + 2 e⁻", "eV": {"ωB97M-V": 11.62, "PBE0-D3(BJ)": 11.81, "r²SCAN-D4": 11.97, "B2GP-PLYP-D3(BJ)": 12.08}, "agreement": "They agree on its sign, and span 0.46 eV (4% of ωB97M-V's).", "of_which_eV": {"zero-point": -0.12, "spin–orbit": -0.18}, "dissociation_energy_of_Ir(EtCp)(CO)⁺_into_these_in_ωB97M-V_eV": 4.97}, {"dissociative ionisation": "e⁻ + Ir(EtCp)(CO) → Ir(CO) + EtCp⁺ + 2 e⁻", "eV": {"ωB97M-V": 11.13, "PBE0-D3(BJ)": 11.06, "r²SCAN-D4": 11.0, "B2GP-PLYP-D3(BJ)": 11.13}, "agreement": "They agree on its sign, and span 0.13 eV (1% of ωB97M-V's).", "of_which_eV": {"zero-point": -0.1, "spin–orbit": -0.15}, "dissociation_energy_of_Ir(EtCp)(CO)⁺_into_these_in_ωB97M-V_eV": 4.48}, {"dissociative attachment": "e⁻ + Ir(EtCp)(CO) → Ir(CO)⁻ + EtCp", "eV": {"ωB97M-V": 2.31, "PBE0-D3(BJ)": 2.05, "r²SCAN-D4": 1.97, "B2GP-PLYP-D3(BJ)": 1.84}, "agreement": "They agree on its sign, and span 0.47 eV (20% of ωB97M-V's).", "of_which_eV": {"zero-point": -0.13, "spin–orbit": 0.2}, "dissociation_energy_of_Ir(EtCp)(CO)⁻_into_these_in_ωB97M-V_eV": 3.83}, {"dissociative attachment": "e⁻ + Ir(EtCp)(CO) → Ir(CO) + EtCp⁻", "eV": {"ωB97M-V": 1.54, "PBE0-D3(BJ)": 1.63, "r²SCAN-D4": 1.67, "B2GP-PLYP-D3(BJ)": 1.59}, "agreement": "They agree on its sign, and span 0.13 eV (8% of ωB97M-V's).", "of_which_eV": {"zero-point": -0.14, "spin–orbit": -0.15}, "dissociation_energy_of_Ir(EtCp)(CO)⁻_into_these_in_ωB97M-V_eV": 3.06}, {"ion pair": "e⁻ + Ir(EtCp)(CO) → Ir(CO)⁺ + EtCp⁻ + e⁻", "eV": {"ωB97M-V": 9.95, "PBE0-D3(BJ)": 10.2, "r²SCAN-D4": 10.4, "B2GP-PLYP-D3(BJ)": 10.35}, "agreement": "They agree on its sign, and span 0.45 eV (5% of ωB97M-V's).", "of_which_eV": {"zero-point": -0.15, "spin–orbit": -0.18}}]}, {"parts": [{"species": "Ir(EtCp)", "name": "(ethylcyclopentadienyl)iridium", "spins": {"Ir(EtCp)": "triplet", "Ir(EtCp)⁺": "doublet", "Ir(EtCp)⁻": "quartet"}, "in_ωB97M-V_eV": {"adiabatic ionisation energy": 6.19, "adiabatic electron affinity": 1.07}}, {"species": "CO", "name": "carbon monoxide", "spins": {"CO": "singlet", "CO⁺": "doublet"}, "in_ωB97M-V_eV": {"adiabatic ionisation energy": 14.21}, "notes": ["No form of CO⁻ was found that holds its electron and lies less than 1 eV above CO, in ωB97X-D3(BJ) and without zero-point energy."]}], "thresholds": [{"bond dissociation energy at 0 K": "Ir(EtCp)(CO) → Ir(EtCp) + CO", "eV": {"ωB97M-V": 2.79, "PBE0-D3(BJ)": 3.14, "r²SCAN-D4": 3.31, "B2GP-PLYP-D3(BJ)": 3.1}, "agreement": "They agree on its sign, and span 0.52 eV (19% of ωB97M-V's).", "of_which_eV": {"zero-point": -0.13, "spin–orbit": -0.06}}, {"dissociative ionisation": "e⁻ + Ir(EtCp)(CO) → Ir(EtCp)⁺ + CO + 2 e⁻", "eV": {"ωB97M-V": 8.97, "PBE0-D3(BJ)": 9.37, "r²SCAN-D4": 9.69, "B2GP-PLYP-D3(BJ)": 9.25}, "agreement": "They agree on its sign, and span 0.72 eV (8% of ωB97M-V's).", "of_which_eV": {"zero-point": -0.11, "spin–orbit": -0.04}, "dissociation_energy_of_Ir(EtCp)(CO)⁺_into_these_in_ωB97M-V_eV": 2.32}, {"dissociative ionisation": "e⁻ + Ir(EtCp)(CO) → Ir(EtCp) + CO⁺ + 2 e⁻", "eV": {"ωB97M-V": 17.0, "PBE0-D3(BJ)": 17.11, "r²SCAN-D4": 17.15, "B2GP-PLYP-D3(BJ)": 17.12}, "agreement": "They agree on its sign, and span 0.15 eV (1% of ωB97M-V's).", "of_which_eV": {"zero-point": -0.12, "spin–orbit": -0.06}, "dissociation_energy_of_Ir(EtCp)(CO)⁺_into_these_in_ωB97M-V_eV": 10.35}, {"dissociative attachment": "e⁻ + Ir(EtCp)(CO) → Ir(EtCp)⁻ + CO", "eV": {"ωB97M-V": 1.72, "PBE0-D3(BJ)": 2.07, "r²SCAN-D4": 2.15, "B2GP-PLYP-D3(BJ)": 2.02}, "agreement": "They agree on its sign, and span 0.43 eV (25% of ωB97M-V's).", "of_which_eV": {"zero-point": -0.16, "spin–orbit": 0.01}, "dissociation_energy_of_Ir(EtCp)(CO)⁻_into_these_in_ωB97M-V_eV": 3.24}, {"ion pair": "e⁻ + Ir(EtCp)(CO) → Ir(EtCp)⁻ + CO⁺ + e⁻", "eV": {"ωB97M-V": 15.93, "PBE0-D3(BJ)": 16.05, "r²SCAN-D4": 15.99, "B2GP-PLYP-D3(BJ)": 16.04}, "agreement": "They agree on its sign, and span 0.12 eV (1% of ωB97M-V's).", "of_which_eV": {"zero-point": -0.15, "spin–orbit": 0.01}}]}], "notes": ["In ωB97M-V the lowest dissociative ionisation here is e⁻ + Ir(EtCp)(CO) → Ir(EtCp)⁺ + CO + 2 e⁻, at 8.97 eV. It's the lowest in the other methods too.", "In ωB97M-V the lowest dissociative attachment here is e⁻ + Ir(EtCp)(CO) → Ir(CO) + EtCp⁻, at 1.54 eV. It's the lowest in the other methods too."]}, "structures": [{"species": "Ir(EtCp)(CO)", "spin": "triplet", "⟨S²⟩_in_ωB97M-V": 2.01, "spins_relaxed": ["singlet", "triplet"], "electronic_energies_of_other_low_spins_over_this_one_eV": {"singlet": {"ωB97M-V": 0.07, "PBE0-D3(BJ)": 0.06, "r²SCAN-D4": 0.08, "B2GP-PLYP-D3(BJ)": 0.0, "note": "This is a mixture of spins (⟨S²⟩ is 0.48 in ωB97M-V), so the pure singlet's gap may differ much."}}, "in_ωB97X-D3(BJ)": {"parts": [{"part": "Ir", "count": 1, "Hirshfeld_charge_e": 0.02, "Hirshfeld_spin": 1.39}, {"part": "EtCp", "count": 1, "distances_Å": {"Ir–C": [2.23, 2.254, 2.256, 2.264, 2.267]}, "Hirshfeld_charge_e": 0.05, "Hirshfeld_spin": 0.4}, {"part": "CO", "count": 1, "distances_Å": {"Ir–C": 1.865}, "Hirshfeld_charge_e": -0.08, "Hirshfeld_spin": 0.21}], "angles_degrees": {"C–Ir–EtCp": [140]}, "zero_point_energy_eV": 4.072, "atoms_Å": "Ir 0.000 0.000 0.000; C 1.638 0.420 -1.505; C 2.175 0.569 -0.186; C 2.799 1.805 0.403; C 2.147 3.112 -0.044; C 2.063 -0.708 0.465; C 1.480 -1.637 -0.458; C 1.210 -0.938 -1.672; H 1.572 1.203 -2.257; H 2.763 1.722 1.501; H 3.870 1.809 0.130; H 2.227 3.252 -1.134; H 2.634 3.975 0.436; H 1.078 3.123 0.220; H 2.413 -0.936 1.472; H 1.272 -2.689 -0.267; H 0.761 -1.363 -2.568; C -1.651 0.626 -0.602; O -2.636 1.020 -1.049"}}, {"species": "Ir(EtCp)(CO)⁺", "spin": "doublet", "⟨S²⟩_in_ωB97M-V": 0.76, "spins_relaxed": ["doublet", "quartet"], "starts_relaxed": {"by the learned potential": 32, "by DFT": 4}, "in_ωB97X-D3(BJ)": {"parts": [{"part": "Ir", "count": 1, "Hirshfeld_charge_e": 0.33, "Hirshfeld_spin": 0.61}, {"part": "EtCp", "count": 1, "distances_Å": {"Ir–C": [2.128, 2.137, 2.222, 2.223, 2.248]}, "Hirshfeld_charge_e": 0.54, "Hirshfeld_spin": 0.28}, {"part": "CO", "count": 1, "distances_Å": {"Ir–C": 1.921}, "Hirshfeld_charge_e": 0.13, "Hirshfeld_spin": 0.12}], "angles_degrees": {"C–Ir–EtCp": [133]}, "zero_point_energy_eV": 4.086, "atoms_Å": "Ir 0.000 0.000 0.000; C 0.753 -0.438 -1.951; C 1.304 0.836 -1.459; C 1.133 2.167 -2.127; C 1.246 3.370 -1.194; C 2.136 0.522 -0.328; C 2.037 -0.884 -0.092; C 1.252 -1.487 -1.129; H 0.121 -0.551 -2.833; H 1.910 2.218 -2.911; H 0.170 2.170 -2.662; H 0.488 3.333 -0.395; H 1.095 4.301 -1.758; H 2.239 3.430 -0.723; H 2.693 1.239 0.275; H 2.511 -1.421 0.731; H 1.014 -2.547 -1.222; C -1.588 1.038 -0.304; O -2.490 1.676 -0.555"}}, {"species": "Ir(EtCp)(CO)⁻", "spin": "doublet", "⟨S²⟩_in_ωB97M-V": 0.76, "spins_relaxed": ["doublet", "quartet"], "starts_relaxed": {"by the learned potential": 28, "by DFT": 4}, "in_ωB97X-D3(BJ)": {"parts": [{"part": "Ir", "count": 1, "Hirshfeld_charge_e": -0.14, "Hirshfeld_spin": 0.69}, {"part": "EtCp", "count": 1, "distances_Å": {"Ir–C": [2.243, 2.245, 2.318, 2.319, 2.33]}, "Hirshfeld_charge_e": -0.48, "Hirshfeld_spin": 0.15}, {"part": "CO", "count": 1, "distances_Å": {"Ir–C": 1.801}, "Hirshfeld_charge_e": -0.39, "Hirshfeld_spin": 0.15}], "angles_degrees": {"C–Ir–EtCp": [153]}, "zero_point_energy_eV": 4.012, "atoms_Å": "Ir 0.000 0.000 0.000; C 1.871 0.342 -1.190; C 2.159 0.581 0.206; C 2.650 1.869 0.815; C 1.933 3.117 0.299; C 2.033 -0.671 0.891; C 1.624 -1.652 -0.070; C 1.572 -1.049 -1.363; H 1.926 1.083 -1.987; H 2.522 1.800 1.908; H 3.738 1.968 0.632; H 2.056 3.227 -0.791; H 2.329 4.031 0.776; H 0.854 3.039 0.501; H 2.212 -0.837 1.953; H 1.411 -2.700 0.148; H 1.328 -1.547 -2.301; C -1.366 1.174 0.024; O -2.252 1.960 0.038"}}], "notes_on_the_results": {"doubts": ["ωB97M-V lies 0.31 eV outside the other functionals' range for Ir(EtCp)(CO) → Ir(EtCp) + CO, so the main value is unsure. In smaller compounds of transition metals where it did so, CCSD(T) usually lay towards the others.", "The singlet of Ir(EtCp)(CO) lies too close to its triplet to be sure of its spin.", "The methods disagree on the spin of EtCp⁺: the singlet is lower in ωB97M-V, by up to 0.08 eV. The relaxed EtCp⁺ is taken as the triplet in every method."]}, "run_times": ["ωB97X-D3(BJ) relaxations of a neutral species, with its vibrations, and its single points in four functionals and with spin–orbit coupling, and its ions at that structure, its Hartree–Fock orbitals and its dipole in small fields, in PySCF (19 atoms): 2,260 s on 16 vCPUs (AMD EPYC).", "search over the ions' shapes, conformers and spins, with the learned potential OrbMol-v2, 4 runs (3 to 19 atoms): 16 to 136 s each on 4 vCPUs (AMD EPYC).", "ωB97X-D3(BJ) relaxations of a cation, with its vibrations, and its single points in four functionals and with spin–orbit coupling, in PySCF (19 atoms): 1,346 s on 16 vCPUs (AMD EPYC).", "ωB97X-D3(BJ) relaxations of an anion, with its vibrations, and its single points in four functionals and with spin–orbit coupling, in PySCF (19 atoms): 2,347 s on 16 vCPUs (Intel Xeon).", "search over shapes, conformers and spins, with the learned potential OrbMol-v2 (3 atoms): 11 s on 4 vCPUs (Intel Xeon).", "ωB97X-D3(BJ) relaxations of a neutral species, with its vibrations, and its single points in four functionals and with spin–orbit coupling, and its ions at that structure, its Hartree–Fock orbitals and its dipole in small fields, in PySCF, 2 runs (2 to 3 atoms): 21 to 468 s each on 4 vCPUs (AMD EPYC).", "ωB97X-D3(BJ) relaxations of a cation, with its vibrations, and its single points in four functionals and with spin–orbit coupling, in PySCF, 2 runs (2 to 3 atoms): 26 to 334 s each on 4 vCPUs (AMD EPYC).", "ωB97X-D3(BJ) relaxations of an anion, with its vibrations, and its single points in four functionals and with spin–orbit coupling, in PySCF (3 atoms): 484 s on 4 vCPUs (AMD EPYC).", "ωB97X-D3(BJ) relaxations of a neutral species, with its vibrations, and its single points in four functionals and with spin–orbit coupling, and its ions at that structure, its Hartree–Fock orbitals and its dipole in small fields, in PySCF, 2 runs (16 to 17 atoms): 939 to 2,580 s each on 8 vCPUs (AMD EPYC).", "ωB97X-D3(BJ) relaxations of a cation, with its vibrations, and its single points in four functionals and with spin–orbit coupling, in PySCF, 2 runs (16 to 17 atoms): 622 to 2,221 s each on 8 vCPUs (AMD EPYC).", "ωB97X-D3(BJ) relaxations of an anion, with its vibrations, and its single points in four functionals and with spin–orbit coupling, in PySCF, 2 runs (16 to 17 atoms): 391 to 3,047 s each on 8 vCPUs (AMD EPYC, Intel Xeon).", "ωB97X-D3(BJ) relaxations of an anion, in PySCF (2 atoms): 14 s on 4 vCPUs (AMD EPYC)."]}